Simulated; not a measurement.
{"formula": "Li3Y2PuTe6", "space_group": "C2/m", "property": "refractive index and optical absorption", "method": {"name": "r²SCAN+rVV10 by independent particles, moved to HSE06's gap, without excitons, local fields, phonons or spin–orbit coupling", "program": "dft", "known_error": "We have no test on magnets, and in our tests on 54 other crystals with direct gaps over 1.2 eV, it missed the refractive index measured below the gap by 3% on average."}, "notes": ["In a magnet one shift for all transitions is crude, and those within an ion's own shell, which colour many such crystals, are missing. With Pu, spin–orbit coupling could lower the edge by anything from almost nothing to about 1.2 eV, and no value from this spectrum is corrected for that. If p, d or f levels of Pu and Te form a band edge, spin–orbit coupling mixes them, which can brighten a weak or forbidden transition, though not one that parity forbids, and can shrink the spread between polarisations. r²SCAN+rVV10 misplaces the f levels of Pu, so the transitions from or to them are unreliable.", "Spin–orbit coupling, which is left out, splits a partly filled f shell, and may change the gap and this spectrum markedly.", "The onsets share the error of HSE06's gap. We have no test on such magnets, and in our tests on four magnetic dioxides of actinides HSE06 missed the measured gap by 0.3 eV on average.", "The remaining notes are on the crystal's structure and ground state.", "A partly filled 5f shell has several states in r²SCAN, and a calculation can end in one that is up to 0.1 eV per atom above the lowest, with another gap and another ranking of the magnetic orders.", "With moments on an open 5f shell, the gap in r²SCAN+rVV10 was typically one to two thirds of HSE06's in our tests, both without spin–orbit coupling, which may narrow them.", "r²SCAN+rVV10 can choose the wrong magnetic order, or give one to a crystal that really has none."], "caution": "Some of these results are doubtful; see the notes after them.", "structure": {"cell": {"a": 7.562, "b": 13.067, "c": 7.436, "beta": 109.61}, "sites": [["Li", "2a", 0, 0, 0], ["Li", "4g", 0, 0.3332, 0], ["Y", "4h", 0, 0.1667, 0.5], ["Pu", "2d", 0, 0.5, 0.5], ["Te", "4i", 0.2461, 0, 0.757], ["Te", "8j", 0.2459, 0.1692, 0.2438]], "relaxed_in": "r²SCAN+rVV10", "starting_structure": "a calculated one from the Alexandria database"}, "values": {"refractive_index_at_long_wavelengths": 2.68, "electronic_permittivity": 7.2, "refractive_index_at_589_nm": 3.01, "refractive_index_at_589_nm_by_polarisation": {"nearly perpendicular to the ab plane": 2.87, "at 6° from a": 3.06, "along b": 3.12}, "birefringence_at_long_wavelengths": 0.142, "birefringence_at_589_nm": 0.251, "abbe_number": null, "onset_of_direct_absorption_at_1_per_μm_eV": 2.0, "onset_above_band_gap_eV": 0.42, "onset_of_direct_absorption_at_10_per_μm_eV": 2.86, "direct_absorption_at_589_nm_per_μm": 4.4, "efficiency_of_an_ideal_solar_cell_0.5_μm_thick_by_direct_absorption_percent": 18.5}, "ground_state": {"method": "r²SCAN+rVV10", "program": "dft", "energy_above_hull_meV_per_atom": 2, "magnetic_order": "antiferromagnetic", "kind_of_order_is_decided_in_this_method": false}, "notes_on_the_results": {"notes": ["Every transition is moved up by 0.89 eV, which makes the least direct gap 1.80 eV, as in HSE06. The band gap in HSE06 is 1.57 eV, and without phonons nothing is absorbed between the two.", "The transition across r²SCAN+rVV10's least direct gap is forbidden or nearly so: its Kane energy 2|p|²/m is under 0.01 eV. The first transition at that point whose mean Kane energy is 1 eV or more lies 1.37 eV higher.", "Some polarisation reaches 1 per μm at 1.89 eV, and at 2.03 eV all of them do, a spread of 0.14 eV. The first polarisation lies at 25° from a and the last nearly perpendicular to the ab plane, 58° apart. In between, the strongest absorption falls back to 0.92 per μm, at 1.95 eV.", "Up to 9 eV, the mean ε₂, smoothed by 0.1 eV, has peaks of 9.5 at 3.9 eV and 11 at 6.3 eV.", "Light of 589 nm lies above the direct gap, so the index there is the real part of a complex one, which we haven't tested and which can change fast with the wavelength. The mean index rises by 0.2107 from 656 to 486 nm, for an Abbe number of 9.5, which doesn't count, since the crystal absorbs at or near those wavelengths.", "Sunlight (AM1.5G) offers 26.5 mA/cm² above the band gap of 1.57 eV, of which a film 500 nm thick on a mirror, with no reflection at its front, absorbs 15.9 by direct transitions. With only the radiative loss of a perfect absorber with that gap, a film's efficiency would be 18.5%.", "The remaining notes are on the crystal's structure and ground state.", "The ground state's moments on plutonium are the spins alone, without the orbital moments that spin–orbit coupling brings. The real moments on plutonium, and their order, may be quite different, or they may vanish.", "The magnetic order is undecided, since the lowest states are too close to rank with confidence.", "The gap depends on the order: in r²SCAN+rVV10 and on the same k-points, another state, with a net moment of 5.0 μB per formula unit, has a gap that is 0.18 eV narrower."]}, "run_times": {"this_property": ["HSE06 single point with band energies, 2 runs (24 atoms, 12 k-points, bands at 6 k-points, spin-polarised): 14 to 15 min each on 32 vCPUs (Intel Xeon).", "PBEsol+U single point, 2 runs (24 atoms, 4 k-points, spin-polarised): 14 to 91 s each on 4 vCPUs (AMD EPYC).", "PBEsol+U single point (24 atoms, 4 k-points, spin-polarised): 78 s on 16 vCPUs (Intel Xeon).", "PBEsol+U search for the lowest filling of the orbitals (24 atoms, 4 k-points, spin-polarised, light settings): 1.7 min on 4 vCPUs (AMD EPYC).", "r²SCAN+rVV10 single point with independent-particle optics, 2 runs (24 atoms, 75 k-points, spin-polarised): 2.5 min (1 k-point for the optics, 82 empty bands) and 60 min (166 empty bands, k·p interpolation between the k-points) on 16 vCPUs.", "Together these used 33 vCPU-hours."]}}